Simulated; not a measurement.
{"formula": "C14H10F2N2", "space_group": "P2_1/c", "property": "Bader charges", "method": {"name": "r²SCAN+rVV10, with Bader's analysis of the density", "program": "our DFT code", "known_error": "In our tests on over 100 crystals, our DFT code's and VASP's mean charges of an element differed by 0.01 e in the median, and by about 0.3 e at most, in perchlorates, where our DFT code's match a calculation with all the electrons."}, "notes": ["Sites are numbered by element in the order of the structure's list, and are given only where an element's atoms differ by 0.05 e or more.", "A Bader charge is not an oxidation state: in a salt it's usually smaller, and in an alloy it also counts how the atoms share the space.", "Our own script averages the atoms' charges, and gives any maximum of the density on a bond between two like atoms of a non-metal or metalloid to those atoms.", "The remaining notes are on the crystal's structure and ground state.", "In a crystal of molecules, the gap in r²SCAN+rVV10 was typically 35 to 45% narrower than by G₀W₀ in our tests."], "structure": {"cell": {"a": 3.684, "b": 13.521, "c": 10.727, "beta": 90.34}, "sites": [["C", "4e", 0.0641, 0.1695, 0.2648], ["C", "4e", 0.107, 0.2298, 0.7848], ["C", "4e", 0.1842, 0.1061, 0.3573], ["C", "4e", 0.2731, 0.1939, 0.8936], ["C", "4e", 0.3223, 0.0882, 0.9084], ["C", "4e", 0.3457, 0.1382, 0.4671], ["C", "4e", 0.3924, 0.2387, 0.4842], ["H", "4e", 0.0601, 0.64, 0.3193], ["H", "4e", 0.0127, 0.1777, 0.7148], ["H", "4e", 0.2139, 0.0399, 0.8356], ["H", "4e", 0.4342, 0.0851, 0.5364], ["H", "4e", 0.4782, 0.7335, 0.4321], ["N", "4e", 0.4913, 0.0511, 0.0028], ["F", "4e", 0.1408, 0.0074, 0.3406]], "relaxed_in": "r²SCAN+rVV10", "starting_structure": "a measured one from the Crystallography Open Database"}, "values": {"mean_charges_e": {"C": 0.16, "H": 0.08, "N": -0.84, "F": -0.7}, "charges_of_unlike_sites_e": {"C1": 0.02, "C2": -0.03, "C3": 0.44, "C4": 0.01, "C5": 0.68, "C6": 0.01, "C7": -0.01}, "mean_basin_volumes_Å3": {"C": 10.0, "H": 6.3, "N": 15.0, "F": 16.4}}, "ground_state": {"method": "r²SCAN+rVV10", "program": "our DFT code", "energy_above_hull_meV_per_atom": 338, "magnetic_order": "none"}, "notes_on_the_results": {"notes": ["The remaining notes are on the crystal's structure and ground state.", "Its volume ends 8% smaller than in the measured structure from which it began. The calculation leaves out thermal and zero-point expansion."]}, "run_times": {"this_property": ["Our DFT code, r²SCAN+rVV10 single point with Bader charges (56 atoms, 90 k-points): 51 s on 16 vCPUs (Intel Xeon)."]}}